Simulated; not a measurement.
{"formula": "Ta2NbRh", "space_group": "Ama2", "property": "relaxed structure and formation energy", "method": {"name": "r²SCAN", "program": "dft", "known_error": "On alloys and other crystals with few anions or none in our tests, it missed measured formation enthalpies by 0.05 eV per atom and volumes by 1.5% on average. Its competing phases and elements may have used any of our builds. Put on one zero, their energies agreed within 0.13 meV per atom in nine of ten, but about one magnetic run in fifty ended in another state."}, "notes": ["A learned potential took the relaxation's first steps, and DFT finished it. No distortion of lower symmetry was looked for, except any that an order of spins or orbitals brings, so the crystal may be unstable against one.", "The values with spin–orbit coupling rest on a further run, with no atom moved. All the others leave it out.", "The hull is built from a list of measured and predicted phases of these elements, in the same method. Most of those were relaxed by a learned potential and then loosely by DFT, which in a few left the potential's cell as it was.", "In our tests the cohesive energies of 22 transition metals missed by 0.4 eV per atom on average, and a compound carries its elements' errors in proportion.", "The states at the Fermi level are averaged over about 0.1 eV.", "A label such as Ta1 counts that element's sites, in the structure's order.", "The formation energy is relative to bcc Ta, bcc Nb and fcc Rh."], "values": {"formation_energy_eV_per_atom": -0.349, "energy_above_hull_meV_per_atom": 0, "cohesive_energy_eV_per_atom": 7.3, "band_gap_eV": 0.0, "states_at_fermi_level_per_eV_per_atom": 0.42, "unenhanced_sommerfeld_coefficient_mJ_per_K2_per_mol_of_atoms": 1.0, "density_g_per_cm3": 13.62, "volume_Å3_per_atom": 16.99, "magnetic_order": "none", "formation_energy_with_spin_orbit_eV_per_atom": -0.352, "band_gap_with_spin_orbit_eV": 0.0, "states_at_fermi_level_with_spin_orbit_per_eV_per_atom": 0.43, "dimensions_of_bonding": 3, "is_polar": true, "nearest_neighbours_Å": {"Ta–Nb": 2.56, "Ta–Ta": 2.58, "Ta–Rh": 2.86}, "neighbours": {"Ta1": "6 Ta (2 at 2.58, 2 at 3.14 and 2 at 3.15 Å), 4 Rh (2 at 2.86 and 2 at 2.88 Å) and 4 Nb (2 at 3.14 and 2 at 3.15 Å)", "Ta2": "4 Nb (1 at 2.56, 1 at 2.57 and 2 at 3.16 Å), 4 Rh (1 at 2.86 and 3 at 2.88 Å) and 6 Ta (2 at 3.14 and 4 at 3.15 Å)", "Nb": "8 Ta (2 at 2.56 to 2.57 and 6 at 3.14 to 3.16 Å), 4 Rh (1 at 2.86 and 3 at 2.88 Å) and 2 Nb at 3.16 Å", "Rh": "8 Ta (3 at 2.86 and 5 at 2.88 Å) and 4 Nb (1 at 2.86 and 3 at 2.88 Å) [icosahedron]"}, "lowest_mixture_of_other_formulas": [{"formula": "Ta3Nb3Rh2", "space_group": "Pmm2", "share_of_atoms": 0.5, "formation_energy_eV_per_atom": -0.342, "structure_is_from": "OQMD"}, {"formula": "Ta5NbRh2", "space_group": "P-4m2", "share_of_atoms": 0.5, "formation_energy_eV_per_atom": -0.357, "structure_is_from": "OQMD"}], "energy_above_that_mixture_meV_per_atom": 0}, "structure": {"cell": {"a": 5.159, "b": 7.26, "c": 7.259}, "sites": [["Ta", "4a", 0, 0, 0], ["Ta", "4b", 0.25, 0.125, 0.3741], ["Nb", "4b", 0.25, 0.3747, 0.1245], ["Rh", "4b", 0.25, 0.2518, 0.7495]], "relaxed_in": "r²SCAN", "before_relaxation": {"source": "a calculated one from the Open Quantum Materials Database", "space_group": "Ama2", "cell": {"a": 5.174, "b": 7.296, "c": 7.295}, "sites": [["Ta", "4a", 0, 0, 0], ["Ta", "4b", 0.25, 0.125, 0.3744], ["Nb", "4b", 0.25, 0.3747, 0.1247], ["Rh", "4b", 0.25, 0.2507, 0.7497]]}}, "notes_on_the_results": {"notes": ["Learned potentials relaxed some other structures of this formula and put them higher, and DFT didn't calculate them. The nearest is in space group Fm-3m, and is estimated to lie about 60 meV per atom higher.", "The relaxed crystal is itself among the listed phases, one from OQMD.", "No lower state came from starting with parallel or opposed spins."]}, "run_times": {"relaxation_and_ground_state": ["The learned potential PET-MAD, first guess at the structure, which DFT may not use (8 atoms): 10 s on 4 vCPUs (AMD EPYC).", "r²SCAN single point, 8 runs (8 atoms): from 10 s (250 k-points, light settings) to 23 s (250 k-points, spin-polarised, light settings) on 4 vCPUs (AMD EPYC), summing to 2.3 min.", "r²SCAN single point, 4 runs (16 atoms, 128 k-points, spin-polarised, light settings): 13 to 20 s each on 16 vCPUs (AMD EPYC), summing to 64 s.", "r²SCAN relaxation (8 atoms, 250 k-points, 5 steps): 7 s on 16 vCPUs (AMD EPYC).", "r²SCAN single point with band energies (8 atoms, 320 k-points, bands at 272 k-points): 14 s on 16 vCPUs (AMD EPYC).", "r²SCAN single point with density of states (8 atoms, 128 k-points, 1,024-point k-mesh for the density of states): 26 s on 4 vCPUs (AMD EPYC).", "r²SCAN+SOC single point with density of states (8 atoms, 128 k-points, 1,024-point k-mesh for the density of states): 26 s on 16 vCPUs (AMD EPYC).", "Together these used 41 vCPU-minutes."]}}